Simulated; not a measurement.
{"formula": "HfTiSn", "space_group": "P-62m", "property": "orbital make-up of the electronic states", "method": {"name": "r²SCAN, with Löwdin's projections of the states", "program": "our DFT code", "known_error": "In our tests on 61 crystals, our DFT code and VASP agreed within 0.05 eV on a centre and 1 point on a share nine times in ten, but another choice of orbitals often changes a share by 10 to 60% of itself, and typically moves a centre by 0.1 eV, or by 0.3 for an early metal's d and 0.7 for a metal's p."}, "notes": ["Our DFT code projects the states on free atoms' orbitals, made orthogonal by Löwdin's method, and our own script averages over energy, so counts and shares are approximate.", "A shell's centre is the mean energy of the middle 80% of its filled states, over all its element's atoms, and its marks are the means around their 10% and 90% points. Its count includes its share of the bonds, so a formally empty shell has one too.", "Energies are from the Fermi level, and states are counted down to −17 eV. A shell may have gaps between its marks, so its centre is a mean and needn't be a level. Weight in a distant band can pull a mark far out, and the centre too.", "Densities of states are of both spins, and are converged to about 5%, except beside narrow peaks and in dips. Those at the Fermi level are averaged over about 0.1 eV, so beside a steep edge they take in its tail.", "The rest of the states lies in shells that aren't named, such as most elements' outer s, or in no orbital, as between the atoms. Most metals' empty p shells aren't projected on, so their neighbours' counts and shares take in part of that weight.", "These states are calculated without spin–orbit coupling, which would split Hf 5d and Sn 5p."], "values": {"filled_shells": {"Hf 5d": {"electrons_per_atom": 3.2, "centre_eV": -1.65, "lower_mark_eV": -5.3, "upper_mark_eV": -0.4}, "Ti 3d": {"electrons_per_atom": 2.9, "centre_eV": -1.23, "lower_mark_eV": -3.8, "upper_mark_eV": -0.3}, "Sn 5s": {"electrons_per_atom": 1.3, "centre_eV": -8.19, "lower_mark_eV": -9.2, "upper_mark_eV": -5.7}, "Sn 5p": {"electrons_per_atom": 3.2, "centre_eV": -2.91, "lower_mark_eV": -4.7, "upper_mark_eV": -1.5}}, "states_at_the_fermi_level_per_eV_per_atom": 0.52, "mean_states_per_eV_per_atom_in_ranges_from_the_fermi_level": {"−1.5 to 0 eV": 0.96, "−0.3 to 0 eV": 0.71, "0 to 0.3 eV": 0.43, "0 to 1.5 eV": 0.75}, "shares_at_the_fermi_level_percent": {"Ti 3d": 56, "Hf 5d": 34, "Sn 5p": 4, "the rest": 4}, "states_at_the_fermi_level_per_eV_per_atom_of_its_element": {"Hf 5d": 0.54, "Ti 3d": 0.88, "Sn 5s": 0.007, "Sn 5p": 0.066}}, "structure": {"cell": {"a": 7.434, "c": 3.837}, "sites": [["Hf", "3f", 0.4023, 0, 0], ["Ti", "3g", 0.7445, 0, 0.5], ["Sn", "1a", 0, 0, 0], ["Sn", "2d", "1/3", "2/3", 0.5]], "relaxed_in": "r²SCAN", "starting_structure": "a calculated one from the Open Quantum Materials Database"}, "ground_state": {"method": "r²SCAN", "program": "our DFT code", "energy_above_hull_meV_per_atom": 43, "magnetic_order": "none"}, "notes_on_the_results": {"notes": ["Within 1.5 eV of the Fermi level the density of states, per eV and atom and averaged over about 0.1 eV, is highest (2.04) at +0.75 eV. It stays above half of that from +0.58 to +0.97 eV. Within 1.5 eV of the Fermi level it is lowest (0.14) at +1.40 eV."]}, "run_times": {"this_property": ["Our DFT code, r²SCAN single point with density of states (9 atoms, 324 k-points, 1,700-point k-mesh for the density of states): 53 s on 16 vCPUs (Intel Xeon)."]}}